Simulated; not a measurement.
{"material": "amorphous Ta₇₁Hf₂₂Zr₇ oxide", "family": "optical oxide films and glasses", "design": {"base": "Ta", "second": "Zr", "second_percent": 7, "third": "Hf", "third_percent": 22, "fourth": null, "fourth_percent": 0}, "nominal_atomic_percent": {"Hf": 6.56, "O": 70.19, "Ta": 21.16, "Zr": 2.09}, "method": "One cell of this glass, which learned potentials quenched from the melt and DFT then relaxed. One cell's values scatter about the glass's. Springs kept the hot anions from pairing. So fast a quench leaves more disorder than a real glass has, and the composition may really crystallise or unmix. VASP then calculated the cells in r²SCAN+rVV10 at one k-point, without spin. A cell counts as relaxed if no force is over 0.15 eV/Å. A learned potential proposes how the ions follow a strain or a field, and directions in which it slides are pinned. That can leave one cell's modulus a fifth too high. The moduli are Voigt's averages, an upper bound. Neighbours are counted within 1.32 times the cation's usual distance to its three nearest anions, and their means are over the cations. The mean bond length averages each kind of bond's median. The formation energy is from the elements' crystals and molecules, whose runs had their own cutoff and k-meshes, with no correction. The electrons' responses are plain r²SCAN's. The spectrum is of independent electrons on a finer mesh, with the empty bands raised by HSE06's shift. Tauc's line is fitted where α is 30,000 to 200,000 per cm, and no gap is given where it ends well below the cells' lowest transitions. The index is at 633 nm, from ε∞ in a finite field, with that spectrum's dispersion.", "check_against_measurements": {"summary": "Against measurements on dense films and bulk glasses of oxides and oxynitrides, this method's mean error, and its root-mean-square error in a change, were: density 1% low and 5% (45 cases); Young's modulus 18% low and 21% (29 cases); index 1% high and 3% (34 cases); dielectric constant κ 3% low and 37% (76 cases); Tauc gap 13% low and 23% (31 cases, and 1 with no value). Over amorphous materials of all sorts, they were 1% high and 2% for 50 bond lengths, and 1% high and 13% for 53 coordination numbers. No formation energy or thermal conductivity was compared.", "properties": {"density": {"bar": "met", "least_change_taken_as_resolved": "12%"}, "Young's modulus": {"bar": "missed, with an error in a change of 21% (23% among films), against a bar of 11% and 64% for predicting no change", "least_change_taken_as_resolved": "26%"}, "refractive index": {"bar": "missed, with an error in a change of 4.1% among films, against a bar of 3.5% and 19% for predicting no change", "least_change_taken_as_resolved": "7%"}, "dielectric constant κ": {"bar": "missed, with an error in a change of 37% (45% among films), against a bar of 15% and 90% for predicting no change", "least_change_taken_as_resolved": "57%"}, "Tauc gap": {"bar": "missed, with an error in a change of 23%, against a bar of 9% and 39% for predicting no change", "least_change_taken_as_resolved": "26%"}, "mean bond length": {"bar": "missed, with an error in a change of 2.7% among films, against a bar of 2% and 22% for predicting no change", "least_change_taken_as_resolved": "4%"}, "mean coordination number": {"bar": "missed, with an error in a change of 13% (15% among films), against a bar of 10% and 69% for predicting no change", "least_change_taken_as_resolved": "17%"}}}, "atoms_in_the_cell": {"Hf": 6, "O": 71, "Ta": 22, "Zr": 2}, "density_g_per_cm3": 7.806, "youngs_modulus_gpa": 91.509, "mean_coordination": 5.8, "mean_bond_length_angstrom": 2.0, "formation_energy_ev_per_atom": -3.17, "static_dielectric_constant": 20.374, "refractive_index": 2.11, "tauc_gap_ev": 4.819, "bulk_modulus_gpa": 72.165, "shear_modulus_gpa": 35.506, "electronic_dielectric_constant": 4.28, "hse06_gap_between_levels_at_gamma_ev": 4.895, "failures": [], "structure_from_the_learned_potential": {"cubic_cell_side_angstrom": 11.123, "positions_angstrom": {"Hf": [[10.093, 10.626, 5.797], [6.534, 10.586, 10.895], [10.723, 0.2, 2.703], [11.12, 2.722, 5.1], [1.971, 8.541, 4.167], [6.147, 3.868, 1.018]], "O": [[5.285, 0.336, 9.452], [4.623, 2.417, 6.145], [8.505, 9.976, 6.832], [9.572, 3.757, 4.348], [9.017, 7.061, 9.377], [9.002, 1.378, 3.169], [7.353, 4.388, 7.664], [0.55, 8.074, 10.203], [7.697, 3.41, 2.137], [1.265, 5.17, 7.978], [5.023, 8.077, 5.845], [3.836, 4.9, 4.807], [3.435, 2.306, 3.359], [5.457, 4.048, 3.018], [10.099, 2.68, 9.829], [3.164, 7.186, 3.345], [0.631, 10.931, 6.893], [2.68, 4.689, 2.389], [6.32, 5.752, 5.588], [0.036, 6.096, 3.728], [0.264, 0.812, 4.548], [10.321, 6.27, 6.84], [7.39, 10.515, 1.562], [4.047, 8.778, 8.415], [2.576, 1.382, 0.167], [6.186, 2.105, 0.069], [9.843, 4.816, 1.365], [0.002, 8.667, 5.21], [10.289, 8.589, 7.969], [4.639, 0.13, 0.867], [1.586, 0.802, 2.222], [6.98, 1.761, 7.624], [0.626, 9.36, 2.74], [2.201, 9.339, 0.509], [4.233, 2.542, 8.939], [11.048, 0.213, 9.377], [4.237, 5.359, 7.376], [7.248, 7.459, 7.115], [3.263, 9.839, 3.107], [9.409, 10.241, 3.93], [1.331, 2.397, 8.454], [9.37, 1.453, 6.017], [2.677, 9.536, 5.688], [10.088, 3.551, 7.112], [1.224, 3.764, 0.59], [3.534, 7.162, 10.516], [1.303, 7.068, 1.437], [5.06, 5.709, 1.105], [10.62, 5.348, 9.753], [4.079, 3.197, 0.812], [7.007, 3.027, 5.17], [5.889, 1.124, 3.704], [5.394, 8.918, 0.127], [10.335, 1.831, 1.258], [5.953, 6.534, 9.241], [7.387, 9.369, 9.493], [2.339, 10.374, 9.452], [1.581, 3.693, 5.789], [10.487, 10.411, 0.766], [9.842, 7.449, 1.004], [1.88, 6.723, 5.582], [7.36, 7.086, 0.459], [8.257, 0.532, 10.354], [1.706, 7.643, 8.165], [5.815, 6.901, 3.298], [0.546, 3.208, 3.058], [6.819, 9.362, 4.321], [3.312, 0.362, 7.408], [5.596, 10.79, 6.668], [8.574, 7.209, 4.638], [7.576, 4.66, 10.893]], "Ta": [[8.076, 2.832, 6.591], [8.346, 8.625, 8.137], [5.481, 7.115, 10.948], [2.574, 5.218, 6.34], [4.207, 5.694, 3.098], [0.003, 3.747, 8.652], [8.816, 6.051, 11.057], [11.078, 6.923, 8.54], [4.216, 9.51, 6.724], [9.448, 3.182, 2.52], [4.394, 1.734, 10.644], [2.948, 10.698, 1.543], [5.062, 1.295, 7.631], [5.041, 2.643, 4.285], [0.199, 8.545, 0.956], [6.118, 5.757, 7.432], [2.535, 8.479, 9.659], [10.34, 6.98, 5.107], [1.534, 0.486, 8.298], [9.966, 0.937, 10.69], [2.28, 2.725, 1.723], [6.623, 7.564, 4.803]], "Zr": [[7.476, 10.993, 3.384], [0.721, 5.289, 1.927]]}}, "structure_relaxed_by_dft": {"cubic_cell_side_angstrom": 11.066, "positions_angstrom": {"Hf": [[10.064, 10.507, 5.738], [6.478, 10.597, 10.812], [10.6, 0.264, 2.674], [11.062, 2.679, 5.12], [2.007, 8.544, 4.011], [6.095, 3.814, 0.969]], "O": [[5.244, 0.342, 9.338], [4.485, 2.374, 6.073], [8.478, 9.857, 6.766], [9.318, 3.616, 4.555], [9.058, 7.077, 9.39], [8.862, 1.395, 3.237], [7.41, 4.355, 7.535], [0.707, 7.855, 10.292], [7.584, 3.406, 2.154], [1.274, 5.162, 7.96], [5.098, 8.012, 5.848], [3.8, 4.836, 4.747], [3.278, 2.388, 3.256], [5.36, 3.996, 2.935], [10.026, 2.646, 9.747], [3.433, 7.27, 3.509], [0.627, 10.916, 6.865], [2.581, 4.856, 2.326], [6.268, 5.677, 5.538], [10.834, 5.721, 3.8], [0.257, 0.803, 4.503], [10.238, 6.231, 6.898], [7.354, 10.595, 1.524], [4.125, 8.722, 8.399], [2.465, 1.5, 0.038], [6.102, 2.0, 0.107], [9.686, 4.699, 1.363], [0.063, 8.627, 5.053], [10.315, 8.586, 7.985], [4.467, 0.121, 0.761], [1.474, 0.977, 2.091], [6.959, 1.794, 7.435], [0.771, 9.647, 2.677], [2.193, 9.235, 0.552], [4.276, 2.575, 8.818], [0.004, 0.186, 9.422], [4.202, 5.357, 7.32], [7.28, 7.353, 7.086], [3.312, 9.931, 3.105], [9.334, 10.188, 3.874], [1.391, 2.369, 8.459], [9.308, 1.375, 5.994], [2.669, 9.361, 5.674], [10.134, 3.476, 7.038], [1.086, 3.91, 0.59], [3.61, 7.107, 10.528], [1.264, 7.337, 2.191], [5.083, 5.692, 1.093], [10.536, 5.277, 9.705], [4.006, 3.259, 0.695], [6.818, 2.984, 5.045], [5.692, 1.073, 3.619], [5.438, 8.893, 0.19], [10.109, 1.815, 1.258], [5.99, 6.489, 9.201], [7.316, 9.292, 9.442], [2.396, 10.31, 9.467], [1.62, 3.592, 5.809], [10.341, 10.257, 0.774], [10.125, 7.1, 1.038], [1.671, 6.573, 5.463], [7.457, 7.044, 0.525], [8.184, 0.516, 10.129], [1.751, 7.632, 8.132], [5.96, 6.75, 3.246], [0.359, 3.254, 3.08], [6.755, 9.273, 4.222], [3.318, 0.3, 7.366], [5.592, 10.737, 6.523], [8.63, 7.207, 4.713], [7.512, 4.597, 10.776]], "Ta": [[8.075, 2.879, 6.341], [8.333, 8.553, 8.121], [5.572, 7.099, 10.913], [2.565, 5.159, 6.27], [4.238, 5.693, 3.047], [0.051, 3.709, 8.604], [8.824, 5.918, 10.995], [0.002, 6.9, 8.554], [4.222, 9.441, 6.679], [9.319, 3.171, 2.626], [4.301, 1.734, 10.506], [2.81, 10.726, 1.56], [5.113, 1.285, 7.523], [4.906, 2.621, 4.225], [0.287, 8.559, 1.023], [6.115, 5.701, 7.381], [2.627, 8.414, 9.63], [10.407, 6.891, 5.157], [1.576, 0.464, 8.274], [9.861, 0.939, 10.602], [2.233, 2.852, 1.602], [6.681, 7.481, 4.771]], "Zr": [[7.355, 10.952, 3.385], [0.545, 5.427, 1.972]]}}, "run_times": ["melt and quench on the learned potential PET-MAD-S 1.6 (with VASP's single points, to correct its pressure), 6 runs (97 to 104 atoms): 6,636 to 8,292 s each on 4 vCPUs (AMD EPYC).", "r²SCAN+rVV10 relaxation in VASP, 6 runs (97 to 104 atoms): 793 to 2,073 s each on 16 vCPUs (AMD EPYC, Intel Xeon).", "r²SCAN response to a field in VASP, 4 runs (97 to 104 atoms): 2,027 to 3,632 s each on 16 vCPUs (AMD EPYC).", "r²SCAN+rVV10 force constants in VASP, 4 runs (97 to 104 atoms): 601 to 743 s each on 16 vCPUs (AMD EPYC, Intel Xeon).", "r²SCAN+rVV10 elastic constants in VASP, with no result: 1,324 s on 16 vCPUs (Intel Xeon).", "HSE06 levels in VASP, 4 runs (97 to 104 atoms): 302 to 600 s each on 16 vCPUs (AMD EPYC, Intel Xeon).", "r²SCAN optical spectrum in VASP, 4 runs (97 to 104 atoms): 622 to 1,558 s each on 16 vCPUs (AMD EPYC, Intel Xeon).", "r²SCAN+rVV10 elastic constants in VASP, 5 runs (97 to 104 atoms): 1,275 to 1,949 s each on 16 vCPUs (AMD EPYC, Intel Xeon)."]}